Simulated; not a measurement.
{"material": "amorphous Si₃₈Al₅Te₅₇ oxide", "family": "optical oxide films and glasses", "design": {"base": "Te", "second": "Si", "second_percent": 38, "third": "Al", "third_percent": 5, "fourth": null, "fourth_percent": 0}, "nominal_atomic_percent": {"Al": 1.68, "O": 66.39, "Si": 12.77, "Te": 19.16}, "method": "One cell of this glass, which learned potentials quenched from the melt and DFT then relaxed. One cell's values scatter about the glass's. Springs kept the hot anions from pairing. So fast a quench leaves more disorder than a real glass has, and the composition may really crystallise or unmix. VASP then calculated the cells in r²SCAN+rVV10 at one k-point, without spin. A cell counts as relaxed if no force is over 0.15 eV/Å. A learned potential proposes how the ions follow a strain or a field, and directions in which it slides are pinned. That can leave one cell's modulus a fifth too high. The moduli are Voigt's averages, an upper bound. Neighbours are counted within 1.32 times the cation's usual distance to its three nearest anions, and their means are over the cations. The mean bond length averages each kind of bond's median. The formation energy is from the elements' crystals and molecules, whose runs had their own cutoff and k-meshes, with no correction. The electrons' responses are plain r²SCAN's. The spectrum is of independent electrons on a finer mesh, with the empty bands raised by HSE06's shift. Tauc's line is fitted where α is 30,000 to 200,000 per cm, and no gap is given where it ends well below the cells' lowest transitions. The index is at 633 nm, from ε∞ in a finite field, with that spectrum's dispersion.", "check_against_measurements": {"summary": "Against measurements on dense films and bulk glasses of oxides and oxynitrides, this method's mean error, and its root-mean-square error in a change, were: density 1% low and 5% (45 cases); Young's modulus 18% low and 21% (29 cases); index 1% high and 3% (34 cases); dielectric constant κ 3% low and 37% (76 cases); Tauc gap 13% low and 23% (31 cases, and 1 with no value). Over amorphous materials of all sorts, they were 1% high and 2% for 50 bond lengths, and 1% high and 13% for 53 coordination numbers. No formation energy or thermal conductivity was compared.", "properties": {"density": {"bar": "met", "least_change_taken_as_resolved": "12%"}, "Young's modulus": {"bar": "missed, with an error in a change of 21% (23% among films), against a bar of 11% and 64% for predicting no change", "least_change_taken_as_resolved": "26%"}, "refractive index": {"bar": "missed, with an error in a change of 4.1% among films, against a bar of 3.5% and 19% for predicting no change", "least_change_taken_as_resolved": "7%"}, "dielectric constant κ": {"bar": "missed, with an error in a change of 37% (45% among films), against a bar of 15% and 90% for predicting no change", "least_change_taken_as_resolved": "57%"}, "Tauc gap": {"bar": "missed, with an error in a change of 23%, against a bar of 9% and 39% for predicting no change", "least_change_taken_as_resolved": "26%"}, "mean bond length": {"bar": "missed, with an error in a change of 2.7% among films, against a bar of 2% and 22% for predicting no change", "least_change_taken_as_resolved": "4%"}, "mean coordination number": {"bar": "missed, with an error in a change of 13% (15% among films), against a bar of 10% and 69% for predicting no change", "least_change_taken_as_resolved": "17%"}}}, "atoms_in_the_cell": {"O": 66, "Si": 13, "Te": 20}, "density_g_per_cm3": 4.455, "youngs_modulus_gpa": 48.911, "mean_coordination": 4.091, "mean_bond_length_angstrom": 1.831, "formation_energy_ev_per_atom": -1.799, "bulk_modulus_gpa": 25.189, "shear_modulus_gpa": 20.789, "failures": [], "structure_from_the_learned_potential": {"cubic_cell_side_angstrom": 11.235, "positions_angstrom": {"O": [[1.552, 2.137, 7.604], [7.928, 11.142, 7.123], [0.786, 3.329, 1.542], [8.743, 4.586, 6.391], [0.804, 5.979, 2.053], [7.346, 3.524, 1.035], [1.331, 5.024, 10.902], [10.976, 0.49, 6.417], [4.084, 10.519, 2.238], [5.945, 5.879, 4.613], [8.927, 2.025, 2.637], [8.08, 7.196, 0.244], [3.947, 7.607, 5.048], [9.755, 7.099, 9.372], [6.154, 7.64, 6.557], [5.345, 10.223, 7.139], [2.586, 9.712, 4.239], [7.492, 10.766, 2.69], [2.191, 4.652, 8.417], [8.153, 8.911, 4.432], [9.104, 9.445, 10.646], [7.608, 2.425, 7.651], [5.547, 9.531, 4.121], [3.013, 4.728, 1.779], [0.564, 1.168, 3.881], [10.865, 5.851, 7.419], [9.738, 7.363, 5.611], [3.503, 6.472, 10.083], [5.016, 3.756, 8.638], [5.915, 3.71, 6.015], [4.45, 5.696, 6.816], [4.619, 3.767, 3.703], [10.273, 2.769, 7.669], [5.728, 1.806, 10.524], [8.772, 4.572, 8.854], [0.715, 2.304, 10.032], [7.861, 0.924, 0.527], [6.107, 9.036, 11.098], [9.359, 1.035, 9.719], [1.88, 10.717, 8.796], [0.957, 8.593, 2.2], [10.724, 7.558, 0.362], [11.148, 9.508, 4.482], [6.811, 8.234, 2.295], [6.23, 0.93, 5.093], [3.472, 3.277, 6.599], [7.256, 3.737, 3.717], [11.202, 8.882, 7.175], [2.486, 7.661, 8.047], [9.17, 0.391, 4.504], [9.748, 3.116, 0.172], [1.312, 6.947, 5.63], [6.915, 10.974, 9.564], [10.096, 10.815, 2.204], [5.563, 6.596, 0.727], [3.334, 2.891, 10.984], [9.256, 4.715, 2.523], [5.635, 1.544, 2.373], [1.13, 4.307, 6.016], [3.133, 1.98, 2.417], [7.643, 8.738, 8.361], [10.698, 5.29, 4.576], [9.911, 7.364, 2.835], [4.073, 11.202, 10.413], [6.207, 6.451, 9.19], [1.385, 11.124, 0.342]], "Si": [[5.102, 6.72, 5.73], [8.851, 0.405, 2.878], [8.783, 3.469, 7.576], [6.663, 7.806, 0.736], [1.999, 3.616, 7.161], [7.025, 9.38, 3.422], [0.297, 5.713, 5.915], [5.946, 4.239, 4.482], [9.374, 7.845, 10.749], [1.494, 4.768, 1.241], [11.22, 7.346, 1.874], [4.763, 4.123, 7.074], [8.2, 3.49, 2.41]], "Te": [[4.375, 3.316, 1.777], [10.485, 1.712, 5.083], [4.078, 1.977, 9.57], [6.152, 11.143, 0.144], [3.91, 8.741, 3.359], [8.08, 2.496, 10.648], [5.757, 8.669, 8.15], [6.298, 0.857, 6.934], [0.013, 1.93, 0.509], [4.337, 0.767, 3.482], [8.976, 6.21, 7.811], [0.695, 10.429, 2.946], [9.666, 9.275, 5.727], [1.703, 6.205, 9.404], [8.701, 10.425, 8.931], [5.187, 5.512, 10.38], [2.436, 10.098, 10.441], [9.088, 6.084, 3.972], [0.042, 1.236, 8.403], [1.738, 8.59, 6.58]]}}, "structure_relaxed_by_dft": {"cubic_cell_side_angstrom": 11.398, "positions_angstrom": {"O": [[1.502, 2.297, 7.786], [8.125, 0.011, 7.312], [0.784, 3.492, 1.52], [8.86, 4.65, 6.501], [0.857, 6.123, 2.033], [7.531, 3.467, 1.114], [1.563, 5.134, 11.083], [11.116, 0.536, 6.646], [4.183, 10.702, 2.295], [5.922, 5.948, 4.658], [8.872, 1.952, 2.88], [8.18, 7.321, 0.29], [3.99, 7.752, 5.093], [9.827, 7.125, 9.557], [6.223, 7.734, 6.588], [5.613, 10.364, 7.076], [2.624, 9.913, 4.262], [7.58, 10.87, 2.816], [2.238, 4.791, 8.585], [8.253, 9.033, 4.557], [9.223, 9.528, 10.738], [7.654, 2.512, 7.747], [5.615, 9.639, 4.184], [3.068, 4.756, 1.871], [0.542, 1.043, 4.074], [10.978, 5.933, 7.558], [9.853, 7.441, 5.7], [3.601, 6.657, 10.192], [5.102, 3.92, 8.755], [5.92, 3.799, 6.1], [4.489, 5.824, 6.893], [4.641, 3.777, 3.763], [10.329, 2.789, 7.794], [5.903, 1.856, 10.5], [8.866, 4.633, 8.975], [0.429, 2.65, 10.155], [7.905, 0.821, 0.515], [6.338, 9.279, 0.017], [9.456, 0.998, 9.838], [2.155, 10.457, 8.336], [0.809, 8.736, 2.276], [10.806, 7.646, 0.4], [11.262, 9.624, 4.587], [6.937, 8.302, 2.409], [6.482, 1.025, 5.221], [3.488, 3.393, 6.78], [7.263, 3.842, 3.77], [11.324, 8.981, 7.294], [2.473, 7.701, 8.154], [9.336, 0.294, 4.68], [9.896, 2.722, 0.554], [1.273, 7.088, 5.797], [7.039, 11.034, 9.67], [10.202, 11.009, 2.323], [5.621, 6.831, 0.688], [3.475, 2.836, 11.166], [9.414, 4.607, 2.716], [5.696, 1.617, 2.378], [1.147, 4.444, 6.187], [3.201, 2.002, 2.421], [7.81, 8.885, 8.338], [10.873, 5.374, 4.706], [10.026, 7.306, 2.885], [4.199, 11.332, 10.141], [6.311, 6.626, 9.338], [1.458, 0.127, 10.826]], "Si": [[5.126, 6.834, 5.779], [8.928, 0.342, 3.065], [8.85, 3.539, 7.693], [6.796, 7.965, 0.828], [2.013, 3.756, 7.331], [7.117, 9.468, 3.531], [0.29, 5.839, 6.056], [5.952, 4.306, 4.554], [9.475, 7.934, 10.912], [1.576, 4.898, 1.267], [11.323, 7.431, 1.909], [4.801, 4.253, 7.183], [8.278, 3.441, 2.558]], "Te": [[4.443, 3.375, 1.831], [10.611, 1.638, 5.234], [4.231, 2.116, 9.644], [6.213, 11.299, 0.018], [3.954, 8.912, 3.444], [8.295, 2.427, 10.935], [5.934, 8.85, 8.125], [6.471, 0.907, 7.044], [0.27, 1.987, 0.503], [4.408, 0.804, 3.461], [9.111, 6.271, 7.961], [0.613, 10.532, 3.073], [9.787, 9.318, 5.853], [1.79, 6.339, 9.58], [8.858, 10.57, 9.043], [5.282, 5.72, 10.528], [2.583, 10.248, 10.126], [9.245, 6.05, 4.064], [0.003, 1.388, 8.575], [1.729, 8.756, 6.77]]}}, "run_times": ["melt and quench on the learned potential PET-MAD-S 1.6 (with VASP's single points, to correct its pressure), 6 runs (98 to 101 atoms): 7,503 to 12,823 s each on 4 vCPUs (AMD EPYC).", "r²SCAN+rVV10 relaxation in VASP, 6 runs (98 to 101 atoms): 302 to 1,794 s each on 16 vCPUs (AMD EPYC, Intel Xeon).", "r²SCAN response to a field in VASP, 4 runs (98 to 101 atoms): 766 to 1,482 s each on 16 vCPUs (AMD EPYC, Intel Xeon).", "r²SCAN+rVV10 force constants in VASP, 4 runs (98 to 101 atoms): 327 to 571 s each on 16 vCPUs (AMD EPYC, Intel Xeon).", "r²SCAN+rVV10 elastic constants in VASP, 6 runs (98 to 101 atoms): 648 to 1,646 s each on 16 vCPUs (AMD EPYC, Intel Xeon).", "HSE06 levels in VASP, 4 runs (98 to 101 atoms): 184 to 259 s each on 16 vCPUs (AMD EPYC, Intel Xeon).", "r²SCAN optical spectrum in VASP, 4 runs (98 to 101 atoms): 511 to 678 s each on 16 vCPUs (AMD EPYC, Intel Xeon).", "r²SCAN response to a field in VASP (again, by damped steps, as the Born charges had missed their sum rule) (98 atoms): 2,299 s on 16 vCPUs (AMD EPYC)."]}